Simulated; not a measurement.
{"formula": "K3Sr2MoO6", "space_group": "C2/m", "property": "Bader charges", "method": {"name": "r²SCAN+U (U = 2.7 eV on Mo), with Bader's analysis of the density", "program": "our DFT code", "known_error": "In our tests on over 100 crystals, our DFT code's and VASP's mean charges of an element differed by 0.01 e in the median, and by about 0.3 e at most, in perchlorates, where our DFT code's match a calculation with all the electrons."}, "notes": ["Sites are numbered by element in the order of the structure's list, and are given only where an element's atoms differ by 0.05 e or more.", "A Bader charge is not an oxidation state: in a salt it's usually smaller, and in an alloy it also counts how the atoms share the space.", "Our own script averages the atoms' charges, and gives any maximum of the density on a bond between two like atoms of a non-metal or metalloid to those atoms.", "The remaining notes are on the crystal's structure and ground state.", "The gap in r²SCAN+U may be too narrow, but a U on Mo or W can also open a gap in a crystal that is really a metal.", "r²SCAN+U can choose the wrong magnetic order, or give one to a crystal that really has none.", "A U can give moments to a compound with one d electron that really has none, as it does the metal SrVO₃, and VO₂, whose ions really pair."], "caution": "The crystal's structure or ground state is in some doubt; see the notes after the results.", "values": {"mean_charges_e": {"K": 0.81, "Sr": 1.56, "Mo": 2.58, "O": -1.36}, "charges_of_unlike_sites_e": {"O1": -1.31, "O2": -1.38}, "mean_basin_volumes_Å3": {"K": 19.0, "Sr": 16.8, "Mo": 9.9, "O": 15.6}}, "structure": {"cell": {"a": 6.065, "b": 10.539, "c": 6.411, "beta": 108.44}, "sites": [["K", "2a", 0, 0, 0], ["K", "4g", 0, 0.3347, 0], ["Sr", "4h", 0, 0.1693, 0.5], ["Mo", "2d", 0, 0.5, 0.5], ["O", "4i", 0.2966, 0, 0.6804], ["O", "8j", 0.2054, 0.3594, 0.692]], "relaxed_in": "r²SCAN+U (U = 2.7 eV on Mo)", "starting_structure": "a calculated one from the Alexandria database"}, "ground_state": {"method": "r²SCAN+U", "program": "our DFT code", "energy_above_hull_meV_per_atom": 37, "magnetic_order": "antiferromagnetic"}, "notes_on_the_results": {"notes": ["The remaining notes are on the crystal's structure and ground state.", "The lowest calculated mixture of competing phases rests on the fitted energy of Mo, with which that metal's compounds are usually off by 0.1 eV for each of its atoms, and seldom by over 0.3. Alloys and other metal-rich compounds of Mo are left out in r²SCAN+U, and one of them might lower the mixture."]}, "run_times": {"this_property": ["Our DFT code, r²SCAN+U single point with Bader charges (24 atoms, 108 k-points, spin-polarised): 2.2 min on 16 vCPUs (Intel Xeon)."]}}